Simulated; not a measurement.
{"formula": "CaZn2Si2", "space_group": "I4/mmm", "property": "orbital make-up of the electronic states", "method": {"name": "r²SCAN, with Löwdin's projections of the states", "program": "our DFT code", "known_error": "In our tests on 61 crystals, our DFT code and VASP agreed within 0.05 eV on a centre and 1 point on a share nine times in ten, but another choice of orbitals often changes a share by 10 to 60% of itself, and typically moves a centre by 0.1 eV, or by 0.3 for an early metal's d and 0.7 for a metal's p."}, "notes": ["Our DFT code projects the states on free atoms' orbitals, made orthogonal by Löwdin's method, and our own script averages over energy, so counts and shares are approximate.", "A shell's centre is the mean energy of the middle 80% of its filled states, over all its element's atoms, and its marks are the means around their 10% and 90% points. Its count includes its share of the bonds, so a formally empty shell has one too.", "In our tests against measurement (in arXiv:1505.05245 and arXiv:2007.11150), r²SCAN put the d states of Zn and Cd 1.6 to 3.2 eV too high.", "Energies are from the Fermi level, and states are counted down to −17 eV. A shell may have gaps between its marks, so its centre is a mean and needn't be a level. Weight in a distant band can pull a mark far out, and the centre too.", "Densities of states are of both spins, and are converged to about 5%, except beside narrow peaks and in dips. Those at the Fermi level are averaged over about 0.1 eV, so beside a steep edge they take in its tail.", "The rest of the states lies in shells that aren't named, such as most elements' outer s, or in no orbital, as between the atoms. Most metals' empty p shells aren't projected on, so their neighbours' counts and shares take in part of that weight.", "The empty d shell of Ca is projected on for the shares, and not for the counts.", "The d shell of Ca is wide enough to take in part of the neighbours' states, so its weight at the Fermi level can be too high."], "values": {"filled_shells": {"Zn 3d": {"electrons_per_atom": 10.0, "centre_eV": -8.28, "lower_mark_eV": -8.7, "upper_mark_eV": -7.9}, "Si 3p": {"electrons_per_atom": 3.9, "centre_eV": -3.83, "lower_mark_eV": -7.8, "upper_mark_eV": -1.3}}, "states_at_the_fermi_level_per_eV_per_atom": 0.15, "mean_states_per_eV_per_atom_in_ranges_from_the_fermi_level": {"−1.5 to 0 eV": 0.19, "−0.3 to 0 eV": 0.16, "0 to 0.3 eV": 0.15, "0 to 1.5 eV": 0.37}, "shares_at_the_fermi_level_percent": {"Si 3p": 42, "Ca 3d": 19, "Zn 3d": 2, "the rest": 37}, "states_at_the_fermi_level_per_eV_per_atom_of_its_element": {"Ca 3d": 0.14, "Zn 3d": 0.008, "Si 3p": 0.16}}, "structure": {"cell": {"a": 4.208, "c": 10.102}, "sites": [["Ca", "2a", 0, 0, 0], ["Zn", "4d", 0, 0.5, 0.25], ["Si", "4e", 0, 0, 0.3842]], "relaxed_in": "r²SCAN", "starting_structure": "a calculated one from the Materials Project"}, "ground_state": {"method": "r²SCAN", "program": "our DFT code", "energy_above_hull_meV_per_atom": 10, "magnetic_order": "none"}, "notes_on_the_results": {"notes": ["Within 1.5 eV of the Fermi level the density of states, per eV and atom and averaged over about 0.1 eV, is highest (0.50) at +1.45 eV. Within 1.5 eV of the Fermi level it is lowest (0.14) at +0.05 eV."]}, "run_times": {"this_property": ["Our DFT code, r²SCAN single point with density of states, 2 runs (5 atoms, 9×9×9 k-mesh, 17×17×17 k-mesh for the density of states): 12 s each on 4 vCPUs (AMD EPYC).", "Of these, the runs added for the analysis of the shells used 48 vCPU-seconds.", "Of these, the runs added for the analysis of the Fermi level used 48 vCPU-seconds."]}}